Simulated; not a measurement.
{"material": "amorphous Sb₃₇Ge₆Te₅₇", "family": "selector and phase-change alloys", "design": {"base": "Te", "second": "Ge", "second_percent": 6, "third": "Sb", "third_percent": 37, "fourth": null, "fourth_percent": 0}, "nominal_atomic_percent": {"Ge": 6.0, "Sb": 37.0, "Te": 57.0}, "method": "A learned potential (a NEP) cooled 6 melts of about 100 atoms (starting temperature 1200 K) at 2.1 to 6.3 K/ps, under 0.3 GPa, and another, PET-MAD, annealed them. r²SCAN+rVV10 then relaxed each glass's atoms and volume at 0 K. The melts were cooled under a load, which was chosen to bring six trial glasses near their measured densities. So fast a quench leaves more disorder than a real glass has, and the composition may really crystallise or unmix. The cells were relaxed in r²SCAN+rVV10 at one k-point, without spin, first by VASP and then more tightly by our DFT code, which moved a cell's atoms by up to 0.76 Å. The density, the neighbours, the spectrum and HSE06's levels are our DFT code's, of the cells as it left them. The moduli, the formation energy and any dielectric constant are VASP's, of the cells as VASP had left them. A cell counts as relaxed if no force is over 0.15 eV/Å. A learned potential proposes how the ions follow a strain or a field, and directions in which it slides are pinned. That can leave one cell's modulus a fifth too high. The moduli are Voigt's averages, an upper bound. Neighbours are counted within 0.4 Å of the sum of their covalent radii but not across four-membered rings, and their means are over the atoms. The mean bond length averages each kind of bond's median. The formation energy is from the elements' crystals and molecules, whose runs had their own cutoff and k-meshes, with no correction. The electrons' responses are plain r²SCAN's. The spectrum is our DFT code's, of independent electrons on a 2×2×2 mesh, with the empty bands raised by HSE06's shift. Tauc's line is fitted where α is 100,000 to 400,000 per cm. The index is at 1550 nm, from that spectrum alone. The index leaves out the defects' absorption, below the Tauc gap or under 0.25 eV in r²SCAN. From that cut up to the foot of the range of Tauc's fit, or to 0.2 eV above the cut if that is higher, ε₂ is capped by a curve of Tauc's form, (1 − cut/E)², which is scaled to meet the spectrum there, so that ε₂ falls to zero with no step. That shape is a choice. The index's standard error holds the cut and the cap still. A nearly gapless cell's index can be a fifth from the others'. In plain r²SCAN the mean gap of the cells is 0.48 eV at Γ, but 0.25 eV on the spectrum's mesh, so a gap at Γ can overstate a cell's band gap.", "check_against_measurements": {"summary": "Against measurements on chalcogenide films and glasses, this method's mean error, and its root-mean-square error in a change, were: density 3% low and 4% (32 cases, and 1 with no value); Young's modulus 14% low and 20% (32 cases); index 7% high and 11% (18 cases); dielectric constant κ 4% high and 24% (8 cases, and 2 with no value); Tauc gap 22% low and 29% (27 cases). Over amorphous materials of all sorts, they were 1% high and 2% for 50 bond lengths, and 1% high and 13% for 53 coordination numbers. Between like materials the Tauc gap did no better than predicting no change. There were too few cases to judge dielectric constant κ. No formation energy or thermal conductivity was compared. The check didn't have the cap on the spectrum, or our DFT code's relaxation, spectra and levels, so the errors with those are untested.", "properties": {"density": {"bar": "met", "least_change_taken_as_resolved": "10%"}, "Young's modulus": {"bar": "missed, with an error in a change of 20%, against a bar of 13% and 44% for predicting no change", "least_change_taken_as_resolved": "22%"}, "refractive index": {"bar": "missed, with an error in a change of 11%, against a bar of 3.5% and 22% for predicting no change", "least_change_taken_as_resolved": "13%"}, "mean bond length": {"bar": "missed, with an error in a change of 2.7% among films, against a bar of 2% and 22% for predicting no change", "least_change_taken_as_resolved": "4%"}, "mean coordination number": {"bar": "missed, with an error in a change of 13% (15% among films), against a bar of 10% and 69% for predicting no change", "least_change_taken_as_resolved": "17%"}}, "failed": {"Tauc gap, between like materials": "an error in a change of 29%, against a bar of 9% and 24% for predicting no change"}}, "caution": "Some of these results are doubtful; see the notes after them.", "density_g_per_cm3": {"mean": 5.778, "standard_error": 0.018, "cells": 5}, "youngs_modulus_gpa": null, "refractive_index": {"mean": 4.877, "standard_error": 0.061, "cells": 5}, "tauc_gap_ev": {"mean": 0.679, "standard_error": 0.026, "cells": 5}, "mean_coordination": {"mean": 2.691, "standard_error": 0.031, "cells": 5}, "mean_bond_length_angstrom": {"mean": 2.864, "standard_error": 0.006, "cells": 5}, "formation_energy_ev_per_atom": {"mean": 0.02, "standard_error": 0.003, "cells": 5}, "reuss_lower_bound_on_youngs_modulus_gpa": null, "neighbours": {"Ge": {"Ge": {"number": 0.067, "median_distance_angstrom": 2.464}, "Sb": {"number": 0.3, "median_distance_angstrom": 2.734}, "Te": {"number": 3.067, "median_distance_angstrom": 2.708}}, "Sb": {"Ge": {"number": 0.049, "median_distance_angstrom": 2.734}, "Sb": {"number": 0.489, "median_distance_angstrom": 2.923}, "Te": {"number": 2.728, "median_distance_angstrom": 2.89}}, "Te": {"Ge": {"number": 0.324, "median_distance_angstrom": 2.708}, "Sb": {"number": 1.768, "median_distance_angstrom": 2.89}, "Te": {"number": 0.148, "median_distance_angstrom": 2.891}}}, "spectrum": {"note": "Near and below the gap it includes the defect states that so fast a quench leaves. There one cell's transition can dominate, and so coarse a mesh can exaggerate it.", "photon_energy_ev": [0.2, 0.7, 1.2, 1.7, 2.2, 2.7, 3.2, 3.7], "epsilon_2": [0.0, 4.285, 9.95, 18.221, 22.945, 22.024, 18.407, 14.712]}, "each_cells_hse06_gap_between_levels_at_gamma_ev": [0.623, 0.941, 0.667, 0.358, 0.79], "hse06_shift_of_the_spectrum_ev": 0.25, "each_cells_refractive_index": [4.791, 4.731, 4.907, 4.865, 5.084], "notes_on_the_results": {"why_null": "Values of youngs_modulus_gpa and reuss_lower_bound_on_youngs_modulus_gpa that aren't known to be sound are left out.", "remarks": ["5 of the 6 melts showed Bragg peaks at first, and ended amorphous only when cooled again, faster.", "1 of the 6 melts ended with crystallites or stacked layers, and is left out.", "Cell 1 gave no response to a field. As VASP had left it, its Born charges missed their sum rule by over 0.1 e an atom, as a stalled run's can, and it is left out.", "Cell 3 gave no response to a field. As VASP had left it, its Born charges missed their sum rule by over 0.1 e an atom, as a stalled run's can, and it is left out.", "Cell 4 gave no response to a field. As VASP had left it, its gap in r²SCAN is under 0.25 eV, which is too narrow for a finite field.", "HSE06's highest filled and lowest empty levels at Γ may be a defect's.", "HSE06's shift is how much further apart it puts the six levels on each side of the gap, on average, than r²SCAN does.", "Tauc's line is fitted to the cells' mean r²SCAN spectrum of independent electrons, raised by HSE06's shift, where α is 100,000 to 400,000 cm⁻¹.", "The cells that have a spectrum have a mean density of 5.778 g/cm³.", "These cells' mean spectrum absorbs at the index's wavelength (α is about 40,000 cm⁻¹, before any cap), so that figure is the real part.", "The index depends on the place and the shape of its cut. With a linear ramp from 0.2 eV below the cut to 0.2 eV above it, in place of the cap, it would be 4.874."]}, "run_times": ["melt and quench on a learned NEP in LAMMPS, and an anneal on PET-MAD-S 1.6, 6 runs (98 to 102 atoms): 1,286 to 1,448 s each on 4 vCPUs (AMD EPYC).", "r²SCAN+rVV10 relaxation in our DFT code, 5 runs (98 to 102 atoms): 82 to 174 s each on 8 vCPUs (AMD EPYC).", "r²SCAN optical spectrum and HSE06 levels in our DFT code, 5 runs (98 to 102 atoms): 124 to 250 s each on 16 vCPUs (AMD EPYC)."]}